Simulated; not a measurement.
{"material": "amorphous Si₇₆P₁₆B₈ oxide", "family": "silicate glasses and oxynitrides", "design": {"base": "Si", "second": "P", "second_percent": 16, "third": "B", "third_percent": 8, "fourth": null, "fourth_percent": 0, "nitrogen": 0}, "nominal_atomic_percent": {"B": 2.63, "O": 67.11, "P": 5.26, "Si": 25.0}, "method": "One cell of this glass, which learned potentials quenched from the melt and DFT then relaxed. One cell's values scatter about the glass's. Springs kept the hot anions from pairing. So fast a quench leaves more disorder than a real glass has, and the composition may really crystallise or unmix. VASP then calculated the cells in r²SCAN+rVV10 at one k-point, without spin. A cell counts as relaxed if no force is over 0.15 eV/Å. A learned potential proposes how the ions follow a strain or a field, and directions in which it slides are pinned. That can leave one cell's modulus a fifth too high. The moduli are Voigt's averages, an upper bound. Neighbours are counted within 1.32 times the cation's usual distance to its three nearest anions, and their means are over the cations. The mean bond length averages each kind of bond's median. The formation energy is from the elements' crystals and molecules, whose runs had their own cutoff and k-meshes, with no correction. The electrons' responses are plain r²SCAN's. The spectrum is of independent electrons on a finer mesh, with the empty bands raised by HSE06's shift. Tauc's line is fitted where α is 30,000 to 200,000 per cm, and no gap is given where it ends well below the cells' lowest transitions. The index is at 633 nm, from ε∞ in a finite field, with that spectrum's dispersion.", "check_against_measurements": {"summary": "Against measurements on dense films and bulk glasses of oxides and oxynitrides, this method's mean error, and its root-mean-square error in a change, were: density 1% low and 5% (45 cases); Young's modulus 18% low and 21% (29 cases); index 1% high and 3% (34 cases); dielectric constant κ 3% low and 37% (76 cases); Tauc gap 13% low and 23% (31 cases, and 1 with no value). Over amorphous materials of all sorts, they were 1% high and 2% for 50 bond lengths, and 1% high and 13% for 53 coordination numbers. No formation energy or thermal conductivity was compared.", "properties": {"density": {"bar": "met", "least_change_taken_as_resolved": "12%"}, "Young's modulus": {"bar": "missed, with an error in a change of 21% (23% among films), against a bar of 11% and 64% for predicting no change", "least_change_taken_as_resolved": "26%"}, "refractive index": {"bar": "missed, with an error in a change of 4.1% among films, against a bar of 3.5% and 19% for predicting no change", "least_change_taken_as_resolved": "7%"}, "dielectric constant κ": {"bar": "missed, with an error in a change of 37% (45% among films), against a bar of 15% and 90% for predicting no change", "least_change_taken_as_resolved": "57%"}, "Tauc gap": {"bar": "missed, with an error in a change of 23%, against a bar of 9% and 39% for predicting no change", "least_change_taken_as_resolved": "26%"}, "mean bond length": {"bar": "missed, with an error in a change of 2.7% among films, against a bar of 2% and 22% for predicting no change", "least_change_taken_as_resolved": "4%"}, "mean coordination number": {"bar": "missed, with an error in a change of 13% (15% among films), against a bar of 10% and 69% for predicting no change", "least_change_taken_as_resolved": "17%"}}}, "atoms_in_the_cell": {"B": 2, "O": 68, "P": 6, "Si": 25}, "density_g_per_cm3": 2.259, "youngs_modulus_gpa": 53.947, "mean_coordination": 3.97, "mean_bond_length_angstrom": 1.597, "formation_energy_ev_per_atom": -2.79, "bulk_modulus_gpa": 23.543, "shear_modulus_gpa": 24.125, "failures": [], "structure_from_the_learned_potential": {"cubic_cell_side_angstrom": 11.348, "positions_angstrom": {"B": [[0.351, 0.088, 6.913], [7.493, 0.005, 6.48]], "O": [[7.41, 0.979, 5.538], [9.874, 9.081, 10.478], [5.496, 8.786, 6.514], [0.286, 1.142, 7.777], [1.213, 3.584, 8.21], [4.332, 8.221, 4.345], [7.816, 9.467, 1.969], [7.373, 10.006, 10.88], [4.083, 9.504, 8.376], [4.32, 3.528, 2.916], [5.082, 2.015, 4.876], [9.281, 8.39, 8.018], [3.899, 9.264, 10.967], [5.561, 10.451, 1.231], [2.961, 8.727, 6.357], [2.445, 5.253, 2.541], [8.111, 5.779, 3.933], [1.161, 11.287, 3.268], [4.855, 6.259, 5.888], [6.693, 0.061, 7.627], [3.798, 4.166, 9.156], [2.073, 1.784, 9.727], [10.878, 2.223, 9.993], [10.915, 10.331, 7.085], [7.887, 4.158, 9.413], [7.949, 2.696, 0.181], [2.247, 7.957, 9.423], [1.215, 0.141, 5.853], [8.394, 10.356, 6.371], [7.119, 3.587, 5.025], [4.747, 1.038, 8.951], [9.807, 7.26, 1.226], [11.29, 4.118, 2.716], [4.189, 10.971, 6.248], [6.112, 2.457, 7.265], [0.378, 9.147, 1.956], [0.949, 7.222, 0.326], [5.274, 5.914, 10.69], [7.169, 1.697, 9.406], [2.007, 10.554, 9.746], [5.781, 3.315, 10.627], [9.535, 0.223, 11.28], [3.016, 9.841, 2.019], [7.406, 6.002, 0.993], [0.065, 2.027, 4.501], [8.746, 6.771, 10.214], [4.929, 5.968, 1.905], [6.049, 8.143, 0.609], [6.663, 7.791, 4.001], [2.471, 6.682, 5.034], [8.969, 10.838, 8.859], [11.158, 7.099, 9.269], [3.655, 4.182, 0.457], [2.664, 5.583, 7.345], [3.502, 4.103, 5.337], [0.885, 4.706, 4.76], [7.26, 6.978, 6.026], [3.411, 0.411, 0.314], [10.258, 2.281, 1.221], [0.407, 6.753, 2.889], [0.78, 0.596, 0.296], [1.74, 5.485, 9.883], [9.266, 7.925, 4.602], [2.62, 1.876, 4.212], [9.58, 4.757, 0.531], [9.671, 3.869, 4.896], [8.362, 3.531, 2.633], [1.87, 8.895, 4.11]], "P": [[6.035, 1.297, 8.335], [6.801, 9.5, 0.935], [2.932, 8.15, 4.894], [4.243, 9.646, 6.844], [7.267, 3.096, 10.186], [8.008, 7.196, 4.651]], "Si": [[11.119, 3.582, 4.278], [3.99, 10.334, 0.825], [2.11, 0.521, 10.709], [3.04, 9.323, 9.612], [8.296, 4.192, 4.111], [1.584, 9.833, 2.766], [8.92, 10.391, 10.412], [11.334, 7.612, 1.585], [4.606, 4.428, 10.518], [9.732, 7.806, 9.46], [1.172, 6.964, 10.101], [6.445, 2.278, 5.658], [0.738, 2.199, 8.897], [3.4, 5.584, 5.924], [9.075, 3.373, 1.191], [2.345, 4.67, 8.634], [5.743, 7.558, 5.399], [9.408, 9.945, 7.564], [10.704, 1.325, 0.009], [3.849, 4.739, 1.959], [0.989, 5.304, 3.204], [1.306, 0.99, 4.486], [5.911, 6.527, 0.722], [8.891, 6.212, 0.386], [3.862, 2.885, 4.331]]}}, "structure_relaxed_by_dft": {"cubic_cell_side_angstrom": 11.366, "positions_angstrom": {"B": [[0.371, 0.087, 6.921], [7.504, 11.366, 6.502]], "O": [[7.401, 0.965, 5.55], [9.884, 9.091, 10.496], [5.491, 8.813, 6.516], [0.331, 1.131, 7.796], [1.237, 3.581, 8.225], [4.332, 8.231, 4.349], [7.839, 9.489, 1.962], [7.385, 10.034, 10.903], [4.072, 9.506, 8.381], [4.327, 3.548, 2.923], [5.075, 2.018, 4.883], [9.312, 8.401, 8.029], [3.929, 9.287, 10.978], [5.577, 10.453, 1.244], [2.964, 8.757, 6.35], [2.455, 5.282, 2.564], [8.094, 5.775, 3.954], [1.184, 11.301, 3.262], [4.86, 6.273, 5.893], [6.713, 0.068, 7.659], [3.812, 4.174, 9.178], [2.098, 1.787, 9.757], [10.913, 2.215, 10.001], [10.935, 10.355, 7.096], [7.828, 4.208, 9.445], [7.963, 2.708, 0.16], [2.248, 7.97, 9.466], [1.224, 0.142, 5.848], [8.401, 10.364, 6.394], [7.128, 3.571, 5.023], [4.761, 1.033, 8.972], [9.821, 7.267, 1.223], [11.32, 4.116, 2.707], [4.192, 11.002, 6.285], [6.108, 2.447, 7.268], [0.379, 9.154, 1.958], [0.951, 7.216, 0.341], [5.28, 5.926, 10.715], [7.169, 1.732, 9.411], [2.02, 10.568, 9.781], [5.774, 3.315, 10.676], [9.56, 0.223, 11.291], [3.022, 9.834, 2.01], [7.416, 6.008, 0.994], [0.067, 2.025, 4.497], [8.75, 6.786, 10.23], [4.936, 5.991, 1.911], [6.082, 8.159, 0.602], [6.663, 7.791, 3.997], [2.472, 6.696, 5.047], [8.99, 10.846, 8.872], [11.172, 7.103, 9.308], [3.646, 4.206, 0.466], [2.678, 5.595, 7.362], [3.504, 4.116, 5.341], [0.881, 4.71, 4.766], [7.271, 7.014, 6.034], [3.428, 0.411, 0.327], [10.272, 2.291, 1.207], [0.395, 6.757, 2.902], [0.788, 0.598, 0.303], [1.747, 5.49, 9.899], [9.266, 7.916, 4.581], [2.616, 1.893, 4.206], [9.591, 4.764, 0.515], [9.683, 3.866, 4.877], [8.37, 3.547, 2.62], [1.884, 8.898, 4.102]], "P": [[6.042, 1.299, 8.35], [6.819, 9.517, 0.935], [2.935, 8.16, 4.899], [4.241, 9.669, 6.856], [7.248, 3.117, 10.207], [8.006, 7.199, 4.649]], "Si": [[11.138, 3.581, 4.273], [4.006, 10.347, 0.83], [2.125, 0.524, 10.739], [3.049, 9.333, 9.634], [8.301, 4.189, 4.109], [1.59, 9.842, 2.761], [8.936, 10.407, 10.429], [11.347, 7.616, 1.595], [4.606, 4.44, 10.548], [9.746, 7.814, 9.476], [1.174, 6.967, 10.13], [6.442, 2.27, 5.658], [0.769, 2.194, 8.912], [3.404, 5.594, 5.936], [9.087, 3.38, 1.179], [2.358, 4.677, 8.65], [5.745, 7.578, 5.404], [9.434, 9.957, 7.574], [10.73, 1.327, 0.004], [3.853, 4.762, 1.969], [0.989, 5.31, 3.21], [1.311, 0.99, 4.48], [5.922, 6.543, 0.726], [8.9, 6.222, 0.382], [3.861, 2.896, 4.333]]}}, "run_times": ["melt and quench on the learned potential PET-MAD-S 1.6 (with VASP's single points, to correct its pressure), 6 runs (100 to 101 atoms): 8,097 to 10,978 s each on 4 vCPUs (AMD EPYC).", "r²SCAN+rVV10 relaxation in VASP, 6 runs (100 to 101 atoms): 284 to 616 s each on 16 vCPUs (AMD EPYC, Intel Xeon).", "r²SCAN response to a field in VASP, 4 runs (100 to 101 atoms): 1,090 to 1,858 s each on 16 vCPUs (AMD EPYC).", "r²SCAN response to a field in VASP (again, by damped steps, as the Born charges had missed their sum rule), 4 runs (100 to 101 atoms): 1,343 to 3,981 s each on 16 vCPUs (AMD EPYC, Intel Xeon).", "r²SCAN+rVV10 force constants in VASP, 4 runs (100 to 101 atoms): 608 to 1,635 s each on 16 vCPUs (AMD EPYC).", "r²SCAN+rVV10 elastic constants in VASP, 6 runs (100 to 101 atoms): 763 to 1,306 s each on 16 vCPUs (AMD EPYC, Intel Xeon).", "HSE06 levels in VASP, 4 runs (100 to 101 atoms): 161 to 236 s each on 16 vCPUs (AMD EPYC).", "r²SCAN optical spectrum in VASP, 4 runs (100 to 101 atoms): 383 to 700 s each on 16 vCPUs (AMD EPYC, Intel Xeon)."]}